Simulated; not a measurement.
{"formula": "Ni5CuGe2", "space_group": "Pbam", "property": "electric field gradients and quadrupole couplings", "method": {"name": "r²SCAN", "program": "our DFT code", "known_error": "In our tests on 74 crystals, 83 quadrupole couplings of various elements lay typically 10% from the measured ones, and within 25% four times in five, though small ones can be far off."}, "notes": ["The gradients are for atoms at rest. Vzz is the tensor's principal value of largest size. A coupling is the size of eQVzz/h, for the isotope's tabulated quadrupole moment Q (Stone, IAEA, INDC(NDS)-0833, 2021). A site's number counts its element's sites in the structure's order."], "caution": "Some of these results are doubtful; see the notes after them.", "structure": {"cell": {"a": 5.005, "b": 9.987, "c": 3.584}, "sites": [["Ni", "2a", 0, 0, 0], ["Ni", "4g", 0.0182, 0.2513, 0], ["Ni", "4h", 0.2384, 0.6216, 0.5], ["Cu", "2c", 0, 0.5, 0], ["Ge", "4h", 0.2302, 0.8691, 0.5]], "relaxed_in": "r²SCAN", "starting_structure": "a calculated one from the Alexandria database"}, "values": {"sites": {"Ni1": {"Vzz_1e21_V_per_m2": -5.56, "asymmetry": 0.0, "isotope": "61Ni", "quadrupole_coupling_size_MHz": 21.8, "highest_NQR_line_MHz": 10.9}, "Ni2": {"Vzz_1e21_V_per_m2": -5.12, "asymmetry": 0.05, "isotope": "61Ni", "quadrupole_coupling_size_MHz": 20.1, "highest_NQR_line_MHz": 10.0}, "Ni3": {"Vzz_1e21_V_per_m2": -5.34, "asymmetry": 0.02, "isotope": "61Ni", "quadrupole_coupling_size_MHz": 20.9, "highest_NQR_line_MHz": 10.5}, "Cu": {"Vzz_1e21_V_per_m2": -5.24, "asymmetry": 0.09, "Vzz_axis": "at 46° to its shortest bond (to Ni)", "isotope": "63Cu", "quadrupole_coupling_size_MHz": 27.9, "highest_NQR_line_MHz": 14.0}, "Ge": {"Vzz_1e21_V_per_m2": -1.29, "asymmetry": 0.51, "isotope": "73Ge", "quadrupole_coupling_size_MHz": 6.13, "highest_NQR_line_MHz": 1.0}}}, "ground_state": {"method": "r²SCAN", "program": "our DFT code", "energy_above_hull_meV_per_atom": 19, "magnetic_order": "none"}, "notes_on_the_results": {"notes": ["Among the atoms of Cu, Vzz lies along 2 different directions.", "By Löwdin's projections, Cu's d orbitals hold 9.71 electrons, and dxy + dx²−y² − (dxz + dyz)/2 − dz² is −0.02, with z along the axis of Vzz. These counts move charge from anions to cations, so they compare only between sites with like neighbours, and to about 0.03 electron. A positive imbalance makes Vzz more positive, but uneven p orbitals, which aren't counted, often outweigh it.", "The gradient at Ni1, Ni2 and Ni3 is less sure than the known error says. In our repeats of gradients over 0.3 × 10²¹ V/m² that passed our other checks, our DFT code's and VASP's sizes differed by over a quarter at 17 of 48 sites of Ni and 12 of 44 of Ir, against 4% of all others.", "At Ni1, Ni2, Ni3 and Ge, a coarser mesh of k-points may change the gradient by up to a quarter, or by 0.04 × 10²¹ V/m² where it is small."]}, "run_times": {"this_property": ["Our DFT code, r²SCAN single point with electric field gradients, 2 runs (16 atoms): 16 s (512 k-points) and 27 s (1,080 k-points) on 16 vCPUs (AMD EPYC).", "Our DFT code, r²SCAN single point (16 atoms, 512 k-points): 47 s on 16 vCPUs (Intel Xeon).", "Together these used 24 vCPU-minutes."]}}